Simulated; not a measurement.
{"formula": "Mn3P", "space_group": "I-4", "property": "optical response and colour of a metal", "method": {"name": "r²SCAN", "program": "dft", "known_error": "In our tests on 21 metals, its reflectance near 633 nm missed the measured one by 4 percentage points in the median, but by 19 to 28 in copper, TiN and AuAl₂, and in an earlier test by 38 in VN."}, "notes": ["The spectrum is that of independent particles, without local fields or spin–orbit coupling. The free electrons' damping isn't calculated, but taken as 0.1 eV. The transitions between bands are smeared by 0.1 eV, and their lifetimes, which would smooth peaks and dips, are left out.", "A reflectance is a flat surface's at normal incidence, and the colour is that of its mirror reflection in daylight. They and ε are means over polarisations. The film is free-standing and has that mean ε, and the sunlight is AM1.5G. The sphere is far smaller than the wavelength, and a value for a range is a mean over photon energy.", "These are the figures of the magnetic order that is given, and can change much with that order. The plasma energy and colour can be far off if the moments are false.", "The lowest plasmon is taken as the first energy at which ε₁ rises through zero with an ε₂ under 2, or under 5 if that zero is sharp. The strongest peak of energy loss can lie far higher. Over 8 eV ε₁ often grazes zero, so the plasmon can be many eV wide, and another zero could have counted. Its energy hasn't been tested against measurement.", "The remaining notes are on the crystal's structure and ground state.", "A real form can lie above another if it is made at high pressure or temperature. DFT can also misrank two forms, as r²SCAN puts rutile above anatase, and hcp Co above bcc.", "A non-collinear magnetic order, of which none was calculated, may be lower.", "r²SCAN can give a metal moments that are too large, or that the real one lacks, and can choose the wrong order.", "r²SCAN's large moments on Mn made several metals' volumes over 5% too large in our tests."], "caution": "The crystal's structure or ground state is in some doubt; see the notes after the results.", "structure": {"cell": {"a": 9.478, "c": 4.671}, "sites": [["Mn", "8g", 0.0327, 0.1439, 0.2382], ["Mn", "8g", 0.0794, 0.6054, 0.0075], ["Mn", "8g", 0.178, 0.7188, 0.4931], ["P", "8g", 0.0414, 0.2038, 0.7359]], "relaxed_in": "r²SCAN", "starting_structure": "a measured one from the Crystallography Open Database"}, "values": {"unscreened_plasma_energy_of_free_electrons_eV": 1.24, "least_unscreened_plasma_energy_over_polarisations_eV": 1.12, "polarisation_of_plasmon_and_onset": "across c", "lowest_plasmon_eV": 19.81, "interband_onset_eV": null, "reflectance_percent": {"450 nm": 47, "550 nm": 51, "633 nm": 54, "650 nm": 54}, "permittivity_at_633_nm": {"ε1": 0.68, "ε2": 20}, "interband_ε2": {"0.5 eV": 66, "0.75 eV": 43, "1 eV": 33, "1.25 eV": 29, "1.5 eV": 26, "2 eV": 20, "3 eV": 13, "5 eV": 7.8}, "colour_CIELAB": {"L*": 77, "a*": 1, "b*": 4, "C*": 4}, "sunlight_absorbed_by_an_opaque_piece_percent": 45, "daylight_through_a_10_nm_film_percent": 25, "width_of_hyperbolic_range_eV": 0.0, "absorption_of_a_small_sphere_in_water_um2_per_um3": {"400 to 700 nm": 16, "700 to 1350 nm": 4.8}, "mean_interband_ε2_from_800_to_2500_nm": 37}, "ground_state": {"method": "r²SCAN", "program": "dft", "energy_above_hull_meV_per_atom": 24, "magnetic_order": "antiferromagnetic"}, "notes_on_the_results": {"notes": ["The DFT code found the electrons' ground state again for the spectrum, with its own PAW datasets, at the structure that an earlier build had relaxed. The spectrum's ε₁ includes, at each photon energy, the part from the empty bands above those that are summed, and from the atoms' cores where their datasets allow that.", "The free electrons' plasma energy is 1.24 eV (1.3 across c and 1.1 along c). The plasmon is given for light polarised across c, where the crystal conducts best. That polarisation's ε₁ first rises through zero at 0.48 eV, but with an ε₂ of 65 that is too damped to count as a plasmon. The lowest zero that is sharp, or has little loss, is the plasmon at 19.81 eV.", "For light polarised across c, the ε₂ of the transitions between bands is already over 1 at 0.3 eV, the lowest energy that is looked at, so no onset is given. A clear window, in which it stays under 1 just above the plasmon, is looked for only where the plasmon lies under 5 eV.", "The absorption of a small sphere of it in water has no strong, clear peak between 0.5 and 5 eV, but rises to 55 μm² per μm³ by 5 eV. The sphere's plasmon needs ε₁ near −3.5 and a small ε₂.", "From 3.93 eV to 4.95 eV, ε₁ is negative for one polarisation and positive for another, and that is the widest of several such stretches. But to count as hyperbolic it has to be larger in size than ε₂ in both, and no such range is 0.05 eV wide. Within that stretch it comes nearest at 4.77 eV, where ε is 0.59 + 8.3i across c and −0.53 + 7.5i along c.", "The remaining notes are on the crystal's structure and ground state.", "Its volume ends 8% larger than in the measured structure from which it began, which is beyond the usual error.", "Another structure of this formula, one built by analogy with a form of V₃P, in space group P4_2/n, lies 21 meV per atom below the crystal."]}, "run_times": {"this_property": ["r²SCAN single point with independent-particle optics (32 atoms, 324 k-points, 253 empty bands, k·p interpolation between the k-points, spin-polarised): 13 min on 16 vCPUs (Intel Xeon)."]}}